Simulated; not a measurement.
{"formula": "MgMoN2", "space_group": "P6_3/mmc", "property": "point defect", "of": {"defect": "Mg on Mo's site"}, "method": {"name": "r²SCAN supercell at one k-point, searched from several starting structures in PBEsol, corrected for its size, and set against HSE06's band edges", "program": "VASP 6.6.1, with our DFT code for the band edges and the permittivity, and pydefect 0.10.1 for the correction", "known_error": "This sort of defect wasn't checked systematically, but donors' levels deeper than 0.1 eV were 0.4 eV from measured ones on average, and anion vacancies' 0.6 eV; formation energies were 0.5 eV off for Schottky and Frenkel pairs, nearly all in halides, and a like calculation of neutral oxygen vacancies was 0.8 eV off."}, "notes": ["Charges from 0 to −2 were calculated, in a supercell of 96 atoms whose images lie 10.1 Å apart. There, at one mean-value k-point, away from Γ, VASP relaxed eight defect structures with PBEsol, and then, with r²SCAN, the best at each charge that the defect held. A relaxation stops, often at its first step in the second functional, once it is predicted to gain under 4 meV more in the first or 8 meV in the second, and that gain is counted. One that runs out of steps may have up to 50 meV left. The size correction (after Kumagai and Oba) uses a static permittivity of 11.0 to 17.3 by axis.", "N₂ is taken as no richer than at 1000 K and 1 bar, and all else is at 0 K."], "caution": "Some of these results are doubtful; see the notes after them.", "values": {"host_band_gap_eV": 1.24, "stable_charges": null, "transition_levels": [{"charges": "0/-1", "above_valence_band_eV": null, "below_conduction_band_eV": null}, {"charges": "-1/-2", "above_valence_band_eV": 0.33, "below_conduction_band_eV": 0.92}], "formation_energy_with_fermi_level_at_valence_band_top_eV": {"0": null, "-1": 2.7, "-2": 3.03}, "formation_energy_with_fermi_level_in_mid_gap_eV": null, "growth_for_these_energies": {"favours_the_defect": "most", "chemical_potentials_from_elements_at_0_K_eV": {"Mg": -0.85, "Mo": -1.35}, "in_equilibrium_with": ["N₂ gas at 1000 K and 1 bar", "solid Mg₃N₂ from the Materials Project"]}, "opposite_growth": {"chemical_potentials_from_elements_at_0_K_eV": {"Mg": -2.08, "Mo": 0.0}, "in_equilibrium_with": ["elemental Mo", "solid Mo₅N₆ (structure by analogy)"], "adds_to_formation_energy_eV": 2.59}, "unpaired_electrons": {"-1": 1, "-2": 0}}, "structure": {"cell": {"a": 2.909, "c": 10.527}, "sites": [["Mg", "2a", 0, 0, 0], ["Mo", "2c", "1/3", "2/3", 0.25], ["N", "4f", "1/3", "2/3", 0.6275]], "relaxed_in": "r²SCAN", "starting_structure": "a measured one from the Crystallography Open Database"}, "ground_state": {"method": "r²SCAN", "program": "our DFT code", "energy_above_hull_meV_per_atom": 0, "magnetic_order": "none"}, "notes_on_the_results": {"notes": ["Aligned by the mean electrostatic potential, HSE06's valence-band top lies 0.35 eV below r²SCAN's, and its conduction-band bottom 0.05 eV above r²SCAN's, whose gap is 0.84 eV with the supercell's settings. Unless it is said below, a deep level stays put while those edges move, so its depth changes by that edge's shift.", "The level (0/−1) isn't given: a further hole may well be held like the one before it, but this method can't show how deeply. It isn't known whether the defect can turn positive.", "At a charge of −2, it has 6 N at 2.19 Å, where Mo had 6 N at 2.12 Å. At a charge of −1, with one unpaired electron and 64% of the atoms' spin on three Mo, it has 6 N at 2.18 Å, where Mo had 6 N at 2.12 Å.", "The following capture's numbers are only for information, and aren't settled, since its level may in truth be shallow. At a charge of −1 the defect can capture an electron from the conduction-band bottom, which frees 0.92 eV. The atoms then move, by 0.5 amu^½ Å in mass-weighted distance, and give 0.12 eV to phonons, so the emission peaks at 0.80 eV. Of that relaxation, 0.05 eV is the correction for the cell's size, mostly for the ions' polarisation beyond it. The motion and its forces are only those within the cell. They relax too little within the cell for the phonons' energy to be told from noise, but by a classical estimate the band is 0.18 eV wide at half its height at 300 K. As it came, that energy is 68 meV, for a Huang–Rhys factor of 1.7, which is only for information. The two states' parabolas cross 1.4 eV up, which is the classical barrier to capture without light. Any error in HSE06's gap passes into these energies.", "These further numbers aren't settled. By r²SCAN's own states, at 0, −1 and −2, (0/−1) lies 0.08 eV inside the valence band. At a charge of −1 the search for a trapped hole found one that is bound by 0.19 eV, but only 18% of it lies on its leading atom. The distortion that traps the hole costs 0.13 eV, so that its light would peak at 0.93 eV.", "A separate search, for the crystal's doping limits, found this defect lower, with a formation energy at the valence-band top of 4.11 eV at a charge of −3. So which charges are stable isn't settled, nor is any level or energy that this undercuts.", "These numbers aren't settled, and are only for information. The charges that came out stable are 0, −1 and −2. With the Fermi level at the valence-band top, the formation energy came out at 2.68 eV or less at a charge of 0. A bound isn't a run's energy, but that of the next charge with a weakly bound carrier added. In mid-gap the formation energy came out at 1.79 eV.", "The depth of the level (−1/−2) is nearly all the valence-band top's move to HSE06's and the size correction, so it may in truth be shallow. No charge more negative than −2 was calculated, though it may reach one, so a level may be missing, and the formation energy too high. This Mg has four valence electrons fewer than the Mo that it replaces, so the defect could take electrons as far as a charge of −4, and may well have further acceptor levels. Only the nearest neighbours are listed, so longer bonds may be left out.", "The remaining notes are on the crystal's structure and ground state.", "At its size, the gap in r²SCAN is typically 20 to 40% too narrow, by our tests, and can be under half the real one."]}, "run_times": {"this_property": ["Our DFT code, r²SCAN single point (8 atoms, 192 k-points): 4 s on 4 vCPUs (AMD EPYC).", "Our DFT code, HSE06 single point with band energies (8 atoms, 243 k-points, bands at 1 k-point): 13 s on 16 vCPUs (AMD EPYC).", "Our DFT code, HSE06 single point (8 atoms, 243 k-points): 11 s on 16 vCPUs (AMD EPYC).", "Our DFT code, r²SCAN single point with band energies (8 atoms, 300 k-points, bands at 4 k-points): 5 s on 4 vCPUs (AMD EPYC).", "Our DFT code, r²SCAN DFPT Γ-point phonons, permittivity and Born charges with their ground state (8 atoms, 243 k-points, 243-point k-mesh for the density and further k-points of its own for the field's response): 12 s on 16 vCPUs (AMD EPYC).", "pydefect, finite-size charge corrections, 11 runs: 2 to 6 s each on 4 vCPUs, summing to 29 s.", "Its runs, timed or not, include those on the perfect crystal, and any on an element, but not those behind its hull of competing phases."]}}